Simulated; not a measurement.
{"formula": "TiPtCuIn", "space_group": "F-43m", "property": "orbital make-up of the electronic states", "method": {"name": "r²SCAN, with Löwdin's projections of the states", "program": "our DFT code", "known_error": "In our tests on 61 crystals, our DFT code and VASP agreed within 0.05 eV on a centre and 1 point on a share nine times in ten, but another choice of orbitals often changes a share by 10 to 60% of itself, and typically moves a centre by 0.1 eV, or by 0.3 for an early metal's d and 0.7 for a metal's p."}, "notes": ["Our DFT code projects the states on free atoms' orbitals, made orthogonal by Löwdin's method, and our own script averages over energy, so counts and shares are approximate.", "A shell's centre is the mean energy of the middle 80% of its filled states, over all its element's atoms, and its marks are the means around their 10% and 90% points. Its count includes its share of the bonds, so a formally empty shell has one too.", "Energies are from the Fermi level, and states are counted down to −12 eV, or −17 for Ti 3d, In 5s and In 5p. A shell may have gaps between its marks, so its centre is a mean and needn't be a level. Weight in a distant band can pull a mark far out, and the centre too.", "Densities of states are of both spins, and are converged to about 5%, except beside narrow peaks and in dips. Those at the Fermi level are averaged over about 0.1 eV, so beside a steep edge they take in its tail.", "The rest of the states lies in shells that aren't named, such as most elements' outer s, or in no orbital, as between the atoms. Most metals' empty p shells aren't projected on, so their neighbours' counts and shares take in part of that weight.", "These states are calculated without spin–orbit coupling, which would split In 5p and Pt 5d."], "structure": {"cell": {"a": 6.324}, "sites": [["Ti", "4a", 0, 0, 0], ["Pt", "4c", 0.25, 0.25, 0.25], ["Cu", "4d", 0.75, 0.75, 0.75], ["In", "4b", 0.5, 0.5, 0.5]], "relaxed_in": "r²SCAN", "starting_structure": "a calculated one from the Open Quantum Materials Database"}, "values": {"filled_shells": {"Ti 3d": {"electrons_per_atom": 2.9, "centre_eV": -2.05, "lower_mark_eV": -5.2, "upper_mark_eV": -0.2}, "Pt 5d": {"electrons_per_atom": 9.0, "centre_eV": -3.93, "lower_mark_eV": -5.3, "upper_mark_eV": -2.2}, "Cu 3d": {"electrons_per_atom": 9.7, "centre_eV": -3.15, "lower_mark_eV": -4.2, "upper_mark_eV": -2.2}, "In 5s": {"electrons_per_atom": 1.2, "centre_eV": -6.88, "lower_mark_eV": -9.0, "upper_mark_eV": -2.1}, "In 5p": {"electrons_per_atom": 2.7, "centre_eV": -3.61, "lower_mark_eV": -6.5, "upper_mark_eV": -0.7}}, "states_at_the_fermi_level_per_eV_per_atom": 0.4, "mean_states_per_eV_per_atom_in_ranges_from_the_fermi_level": {"−1.5 to 0 eV": 0.58, "−0.3 to 0 eV": 0.66, "0 to 0.3 eV": 0.21, "0 to 1.5 eV": 0.89}, "shares_at_the_fermi_level_percent": {"Ti 3d": 61, "In 5p": 12, "Pt 5d": 11, "Cu 3d": 9, "In 5s": 1, "the rest": 8}, "states_at_the_fermi_level_per_eV_per_atom_of_its_element": {"Ti 3d": 0.96, "Pt 5d": 0.17, "Cu 3d": 0.14, "In 5s": 0.009, "In 5p": 0.19}}, "ground_state": {"method": "r²SCAN", "program": "our DFT code", "energy_above_hull_meV_per_atom": 27, "magnetic_order": "none"}, "notes_on_the_results": {"notes": ["Within 1.5 eV of the Fermi level the density of states, per eV and atom and averaged over about 0.1 eV, is highest (2.46) at +1.20 eV. It stays above half of that from +0.98 to +1.38 eV. Within 1.5 eV of the Fermi level it is lowest (0.17) at +0.20 eV."]}, "run_times": {"this_property": ["Our DFT code, r²SCAN single point with density of states (4 atoms, 10×10×10 k-mesh, 18×18×18 k-mesh for the density of states): 21 s on 4 vCPUs (AMD EPYC)."]}}